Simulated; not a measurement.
{"material": "Pm-3n V₃Sn(111) on P6₃/mmc Dy(0001)", "family": "joints between two conductors", "design": {"substrate": "Dy", "film": "V3Sn", "fit": 1}, "method": "One abrupt interface between two stoichiometric slabs in vacuum, at 0 K, with the film strained to the substrate. Indices are on the axes of each space group's standard setting. Each crystal was relaxed beforehand in r²SCAN+rVV10 in VASP. The learned potential PET-MAD ranked its faces and endings, and with D3 chose the arrangement, and but for magnetic metals and some other magnets set the film's thinning and inner displacements and each slab's far face, which DFT holds as they are. r²SCAN+rVV10 in our DFT code (PAW, 480 eV, dipole correction) relaxed up to 6 Å on each side of the interface, and the same atoms of each slab alone, for up to three pairs of endings. The values are those of the pair with the highest work of separation less the cost of its two cuts, which is the potential's less what the bare slabs gain in DFT.", "check_against_measurements": {"summary": "The works were compared with published values for 30 pairs. The 6 pairs of solid elements, whose values rest on estimated surface energies, were 0.27 J/m² off (root mean square), but the 24 of a metal on a carbide, nitride or boride, mostly measured as liquid drops and then raised by 28% (the median by which the solid metals' calculated surface energies exceed their liquids' measured surface tensions), were 1.3 J/m² too high on average, and their differences hardly beat predicting none (1.15 against 1.26 J/m²). The work functions of 41 faces, nearly all of elements, were 0.31 eV off, and 0.11 eV too low on average. Works between other compounds, and the distance, are unchecked. About a fifth of the library was added after this comparison: most of its magnets, ordered alloys and semimetals, every crystal of over 24 atoms, and those with Pr, Nd or a noble gas.", "properties": {"work of separation": {"bar": "missed, with an error in a change of 1.18 J/m², against a bar of 0.45 and 1.44 for predicting no change", "least_change_taken_as_resolved": "1.45 J/m²"}, "contact potential": {"bar": "missed, with an error in a change of 0.41 eV, against a bar of 0.30 and 0.82 for predicting no change", "least_change_taken_as_resolved": "0.45 eV"}}}, "known_limit": "Where our DFT code holds a lanthanide's 4f shell in the core, it uses pslibrary's PAW files with an added f projector. That projector was set by agreement with VASP, so a repeat in VASP isn't wholly independent.", "warnings": ["The 4f electrons of Dy are held in the core, as for a trivalent atom, by pslibrary's PAW files with an added f projector that was set by agreement with VASP.", "Nothing tests how far the two crystals would react in time, or whether this interface could be grown. Other faces, endings or oxygen contents can give very different values."], "substrate": {"formula": "Dy", "space_group": "P6_3/mmc", "lattice_lengths_A": [3.62, 3.62, 5.563], "face": "(0001)", "cells_in_the_ending": 1, "outer_planes_before_relaxing": "Dy, Dy at 2.8 Å", "bare_work_function_eV": 3.35}, "film": {"formula": "V3Sn", "space_group": "Pm-3n", "lattice_lengths_A": [4.928, 4.928, 4.928], "face": "(111)", "cells_in_the_ending": 1, "outer_planes_before_relaxing": "V₃, Sn at 0.7 Å, V₃ at 1.4 Å, Sn at 2.1 Å", "on_the_relaxed_bare_face": "each element's outermost atom lies at a depth of 0.0 Å for V and 0.2 Å for Sn", "note": "The lattice lengths are the unstrained crystal's, and the bare levels the strained film's.", "bare_work_function_eV": 4.02}, "fit": "1 cell of V₃Sn(111) on 4 of Dy(0001), with [01-1] along [11-20], in 45.4 Å² and 56 atoms; the film is strained by +3.9% and +3.9% in the plane and −4.8% along its normal", "values": {"work_of_separation_J_per_m2": 3.16, "shortest_distance_across_A": 2.91, "contact_potential_eV": 0.67}, "standard_errors": {}, "definitions": {"work_of_separation_J_per_m2": "The energy to part the interface into two relaxed slabs, with the film still strained.", "shortest_distance_across_A": "The shortest distance between an atom of the substrate and one of the film.", "contact_potential_eV": "The film's work function less the substrate's, on the bare faces that join."}, "search": ["the learned potential PET-MAD, with D3's dispersion, relaxed 32 placings of 2 pairs of endings, and has a work of separation of 3.29 J/m² for this one", "Dy ends, before relaxing and in one cell of its face, in Dy, Dy at 2.8 Å", "V₃Sn ends, before relaxing and in one cell of its face, in V₃, Sn at 0.7 Å, V₃ at 1.4 Å, Sn at 2.1 Å", "the potential has no spin, and was given Y in place of Dy"], "other_endings": ["in the same DFT with V₃Sn ending in Sn, V₃ at 0.7 Å, Sn at 1.4 Å, V₃ at 2.1 Å, which ranks 0.18 J/m² behind: contact potential +0.96 eV and work of separation 2.96 J/m², with a bare work function of 4.31 eV for V₃Sn and Sn–Dy nearest across (its joined cell's furthest atom, of Dy, moved 0.41 Å)"], "bonding": "shortest distance across 2.91 Å (V–Dy, the film's atom first); contacts within 1.17 times their covalent radii and 0.7 Å of both atoms' shortest: V–Dy 33.0 per nm² at 2.91–3.59 Å, Sn–Dy 6.6 per nm² at 3.19 Å", "structure": {"cell_A": [[7.24, 0.0, 0.0], [-3.62, 6.27, 0.0], [0.0, 0.0, 38.4]], "symbols": "Dy Dy Dy Dy Dy Dy Dy Dy Dy Dy Dy Dy Dy Dy Dy Dy Dy Dy Dy Dy Sn V V V Sn V V V Sn V V V Sn V V V Sn V V V Sn V V V Sn V V V Sn V V V Sn V V V", "substrate_atoms": 20, "positions_from_the_learned_potential_A": [[1.81, 1.03, 6.76], [0.0, 2.09, 9.5], [1.81, 1.04, 12.36], [-0.07, 2.04, 15.2], [1.71, 1.33, 18.28], [0.0, 4.17, 6.76], [-1.81, 5.22, 9.5], [-0.0, 4.18, 12.36], [-1.81, 5.31, 15.19], [0.01, 4.18, 17.79], [5.43, 1.03, 6.76], [3.62, 2.09, 9.5], [5.43, 1.04, 12.36], [3.62, 2.09, 15.27], [5.25, 0.8, 18.27], [3.62, 4.17, 6.76], [1.81, 5.22, 9.5], [3.62, 4.18, 12.36], [1.88, 5.19, 15.19], [3.93, 4.12, 18.27], [3.62, 2.06, 31.64], [1.89, 0.0, 30.6], [6.28, 1.59, 30.61], [2.72, 4.6, 30.61], [0.01, 4.16, 30.33], [1.76, 1.97, 29.55], [4.65, 0.51, 29.55], [4.47, 3.74, 29.56], [3.63, 6.25, 28.65], [1.88, 4.14, 28.23], [-0.91, 5.79, 28.23], [-0.95, 2.56, 28.23], [3.63, 2.07, 27.49], [1.7, 6.26, 26.75], [4.6, 4.58, 26.75], [0.98, 1.66, 26.76], [0.01, 4.16, 26.14], [5.52, 2.08, 25.46], [2.68, 3.72, 25.47], [2.68, 0.43, 25.47], [3.63, 6.25, 24.77], [-1.97, 4.16, 24.18], [0.99, 2.46, 24.18], [0.99, 5.87, 24.18], [3.63, 2.08, 23.43], [1.87, 0.03, 22.7], [6.27, 1.57, 22.71], [2.73, 4.62, 22.71], [0.0, 4.16, 22.38], [1.78, 2.19, 21.37], [4.45, 0.42, 21.36], [4.64, 3.61, 21.35], [3.62, 6.26, 20.63], [1.6, 4.32, 20.26], [-0.95, 5.44, 20.25], [-0.64, 2.71, 20.24]], "relaxed_positions_A": [[1.81, 1.03, 6.76], [0.0, 2.09, 9.5], [1.81, 1.04, 12.36], [-0.08, 2.05, 15.16], [1.7, 1.36, 18.18], [0.0, 4.17, 6.76], [-1.81, 5.22, 9.5], [0.0, 4.18, 12.36], [-1.81, 5.31, 15.14], [0.01, 4.18, 17.71], [5.43, 1.03, 6.76], [3.62, 2.09, 9.5], [5.43, 1.04, 12.36], [3.62, 2.09, 15.18], [5.21, 0.78, 18.17], [3.62, 4.17, 6.76], [1.81, 5.22, 9.5], [3.62, 4.18, 12.36], [1.88, 5.18, 15.14], [3.96, 4.12, 18.17], [3.61, 2.06, 31.54], [1.88, 0.0, 30.5], [6.27, 1.59, 30.51], [2.71, 4.6, 30.51], [0.01, 4.16, 30.23], [1.75, 1.97, 29.45], [4.65, 0.5, 29.45], [4.46, 3.74, 29.45], [3.62, 6.25, 28.55], [1.87, 4.14, 28.12], [-0.91, 5.79, 28.13], [-0.95, 2.56, 28.12], [3.63, 2.07, 27.39], [1.69, 6.25, 26.65], [4.59, 4.58, 26.65], [0.97, 1.66, 26.65], [0.0, 4.16, 26.04], [5.52, 2.07, 25.36], [2.68, 3.72, 25.36], [2.68, 0.43, 25.36], [3.62, 6.25, 24.66], [-1.96, 4.16, 24.06], [0.99, 2.47, 24.05], [0.98, 5.86, 24.05], [3.62, 2.08, 23.32], [1.87, 0.04, 22.58], [6.26, 1.57, 22.58], [2.74, 4.61, 22.58], [-0.0, 4.16, 22.27], [1.76, 2.22, 21.25], [4.43, 0.39, 21.24], [4.67, 3.62, 21.24], [3.62, 6.26, 20.51], [1.59, 4.33, 20.15], [-0.95, 5.45, 20.14], [-0.64, 2.71, 20.14]], "largest_force_eV_per_A": 0.027}, "run_times": ["structure search with the learned potential PET-MAD and D3 (56 atoms): 143 s on 16 vCPUs (AMD EPYC).", "r²SCAN+rVV10 relaxation of a slab in our DFT code, 5 runs (20 to 56 atoms): 89 to 525 s each on 16 vCPUs (Intel Xeon).", "r²SCAN+rVV10 single point of a slab in our DFT code, 5 runs (20 to 56 atoms): 73 to 354 s each on 16 vCPUs (Intel Xeon)."]}